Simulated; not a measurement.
{"formula": "BaAg2SiTeSe3", "space_group": "P1", "property": "electric field gradients and quadrupole couplings", "method": {"name": "r²SCAN+rVV10", "program": "dft", "known_error": "In our tests on 74 crystals, 83 quadrupole couplings of various elements lay typically 10% from the measured ones, and within 25% four times in five, though small ones can be far off."}, "notes": ["The gradients are for atoms at rest. Vzz is the tensor's principal value of largest size. A coupling is the size of eQVzz/h, for the isotope's tabulated quadrupole moment Q (Stone, IAEA, INDC(NDS)-0833, 2021). A site's number counts its element's sites in the structure's order.", "Spin–orbit coupling is left out, which can move the gradients at and beside Te. In our tests it moved some heavy elements' by next to nothing, and Bi's in Bi₂Se₃ by over half.", "The remaining notes are on the crystal's structure and ground state.", "r²SCAN+rVV10 puts Cu's and Ag's filled d levels too high, so such a compound's gap is typically 0.6 to 1.1 eV too narrow, and can close."], "caution": "Some of these results are doubtful; see the notes after them.", "values": {"sites": {"Ag1": {"Vzz_1e21_V_per_m2": -12.8, "asymmetry": 0.5}, "Ag2": {"Vzz_1e21_V_per_m2": -10.7, "asymmetry": 0.44}, "Ba": {"Vzz_1e21_V_per_m2": -3.2, "asymmetry": 0.49, "Vzz_axis": "at 35° to its shortest bond (to Se)", "isotope": "137Ba", "quadrupole_coupling_size_MHz": 18.3, "highest_NQR_line_MHz": 9.49}, "Si": {"Vzz_1e21_V_per_m2": 0.79, "asymmetry": 0.74}, "Te": {"Vzz_1e21_V_per_m2": 36.6, "asymmetry": 0.83}, "Se1": {"Vzz_1e21_V_per_m2": 23.4, "asymmetry": 0.76}, "Se2": {"Vzz_1e21_V_per_m2": 23.6, "asymmetry": 0.72}, "Se3": {"Vzz_1e21_V_per_m2": 23.8, "asymmetry": 0.73}}}, "structure": {"cell": {"a": 6.486, "b": 6.527, "c": 6.603, "alpha": 112.45, "beta": 113.89, "gamma": 100.4}, "sites": [["Ag", "1a", 0, 0, 0], ["Ag", "1a", 0.3846, 0.3573, 0.0105], ["Ba", "1a", 0.1792, 0.6834, 0.4757], ["Si", "1a", 0.7183, 0.2119, 0.5235], ["Te", "1a", 0.3687, 0.8452, 0.1122], ["Se", "1a", 0.0603, 0.1792, 0.5204], ["Se", "1a", 0.6696, 0.544, 0.5099], ["Se", "1a", 0.7223, 0.2203, 0.874]], "relaxed_in": "r²SCAN+rVV10", "starting_structure": "a calculated one from the Open Quantum Materials Database"}, "ground_state": {"method": "r²SCAN+rVV10", "program": "dft", "energy_above_hull_meV_per_atom": 42, "magnetic_order": "none"}, "notes_on_the_results": {"notes": ["Where the asymmetry is near 1, Vzz's sign and axis say little."]}, "run_times": {"this_property": ["r²SCAN+rVV10 single point with electric field gradients (8 atoms, 180 k-points): 17 s on 16 vCPUs (AMD EPYC)."]}}